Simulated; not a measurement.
{"title": "A matched pair for the selective deposition of Mo: Mo(NtBu)₂(NMe₂)₂, with pyridine as the inhibitor, on TiN(100) and on SiO₂", "precursor": "Mo(NtBu)₂(NMe₂)₂ [bis(tert-butylimido)bis(dimethylamido)molybdenum]", "inhibitor": "pyridine", "co-reactant": "H₂ [hydrogen]", "series": ["Selective deposition: each precursor, after pyridine, on two surfaces. The first is bare TiN(100), and the second is amorphous SiO₂ with 4.1 OH per nm²", "Selective deposition: Mo(NtBu)₂(NMe₂)₂ [bis(tert-butylimido)bis(dimethylamido)molybdenum], after each inhibitor, on two surfaces. The first is bare TiN(100), and the second is amorphous SiO₂ with 4.1 OH per nm²"], "method": "Plane-wave PAW DFT, on periodic slabs. Learned potentials quenched any glass and proposed the poses and paths, and r²SCAN+rVV10 refined the lowest, so it gives the structures, bond lengths and charges. The other functionals' energies are single points on those structures, with hybrids only where the slab has a gap. A lower pose or path may exist, and only a few sorts of first reaction were searched. On a layer those were up to three sorts at what is left of the surface, and one attack on the inhibitor.", "known_errors": "Such calculations failed our test of whether they predict a measured selectivity. A kinetic rule, which we fixed beforehand, turned their energies into a call of growth on one surface, on the other, or with no selectivity. It was right for 22 of 50 published cases (44%), where always saying “no selectivity” is right for 25. Of the 25 selective cases it got 6 and had 3 backwards, and it called 9 of the other 25 selective. Where all the functionals agreed it was right for 19 of 38. On 24 further cases it got 11, as does that same guess. This tests the slabs, the energies and that rule together, and says nothing of any one energy's accuracy. The simpler comparisons of rates that are given here weren't tested themselves, and neither they nor the methods' agreement should be read as a forecast of whether or where a film grows. Each surface is one small, ideal patch, which is taken to stay as it is. A rate is that of the most reactive site that was found, however scarce, so a face with few such sites can seem as reactive as one with many. Steps, grain boundaries, dirt, later reactions, the precursor's decomposition in the gas and the growth of nuclei are left out, so a ratio of first steps' rates isn't a film's selectivity. This method's transition states missed our check against measurements: r²SCAN+rVV10 put 18 of 19, mostly of small molecules on silicon and metals, lower against the gas than experiments do, and was off by 0.38 eV on average (76% of their mean size, or 3.7 decades in a rate at 250 °C), and rev-vdW-DF2 by 0.30 eV (59%). A second check judged r²SCAN+rVV10's mean errors by pass marks that we fixed beforehand. Its measurements are mostly of small molecules, and its desorptions mostly of weakly bound ones, near 200 K. The 55 free-energy barriers to desorption from metals were 22% off, mostly too high, which passes, but is no better than guessing one value for all (rev-vdW-DF2 was 30% off, mostly too low, and misses). Without Au and Ag r²SCAN+rVV10's error is 32%, which would miss. The 31 on bare oxides and graphite were 18% off, which passes (rev-vdW-DF2 was 29% off, and misses). The 20 prefactors of desorption were 1.5 decades off, mostly too high, which only just passes, but is no better than guessing one value for all. The 16 free-energy barriers to a first reaction on metals were 26% off, mostly too low, which misses (rev-vdW-DF2 was 26% off, mostly too low, and misses). The 14 free-energy barriers to a layer's decomposition on metals were 51% off, mostly too high, which misses, and is no better than guessing one value for all (rev-vdW-DF2 was 50% off, and misses). The worst was four times too high, in a perfect layer that left its fragments no free site, and 3 more layers gave no value. The 10 chances that a precursor reacts at a collision were 4.2 decades off, too high in 8, which misses, and is no better than guessing one value for all (rev-vdW-DF2 was 4.0 decades off, too high in 8, and misses). About half of those references are our estimates from the dose that saturates a face, whereas the calculation is for its best site. The 12 chances that H₂ or CH₄ reacts at a collision with a metal were 1.6 decades off, too high in 12, which passes (rev-vdW-DF2 was 1.0 decades off, too high in 10, and passes). The 43 full layers' densities were 27% off, which misses. On metals the outcome was right for 42 of 43 molecules that react on heating, and 18 of 27 that leave whole, which misses. Another 5 of its slowest cases hadn't ended. No rate was checked for a precursor of Mo, Ru or Hf, on a native oxide, or for any precursor on a layer. The SiO₂ slab isn't in its lowest form. The values here count from the slab as it was prepared, unless they say otherwise.", "definitions": "Energies are electronic ones, in eV, with no zero-point term. A binding energy, a top and a reaction energy count from the surface and the molecule apart, and are negative where they lie lower. A reaction's top is its highest saddle, or what stands in for one, and its products may lie higher still. Its barrier is that top above the whole molecule's bound state, as it's given. No barrier was searched between that state and the gas or a path's start, so the desorption barrier is taken as the binding's size. A reaction's values are those of the site where its path was followed, and its product may lie lower at another. A table of the fastest reaction's rates takes each method's own fastest at each temperature. But on a layer each reaction's way in from the gas was followed too, and gives the top where it's the harder step. A layer's loss counts from the intact layer, with any co-reactant apart. It's that of one of the better-held molecules, so a weaker one may go sooner, and the last ones later. A method that has no value for it is given r²SCAN+rVV10's in the fates. Those and the uptakes are a freshly dosed layer's, before any co-reactant. A star marks what is bound to the surface, and ·H a molecule or ligand that has taken up a hydrogen.", "rates": {"about": "Rates are by transition-state theory, from each named method's energies on r²SCAN+rVV10's structures, with a value for each temperature. The spread is the range of the methods' logarithms. rev-vdW-DF2 and optB88-vdW are close kin, so their agreement shows little. Gases are ideal, with their translation, rigid rotation, symmetry number and spin. Calculated vibrations are r²SCAN+rVV10's harmonic ones, of the whole molecule and of the surface's light atoms that it engages. A small imaginary one counts as real, and any under 50 cm⁻¹ is raised to that. Estimated vibrations come from a rule of ours, which turns a gas's rigid motions into soft vibrations and is fitted to calculated ones, so their prefactors are only typical ones. On 919 calculated states, most of them outside that fit, it misses the free energy's thermal part by 12% on average (about 13-fold in a rate at 280 °C), and by far more with bulky ligands, so it's shifted to match a like calculated state where there is one. For a bulky precursor that is bonded or reacting on an insulator's layer, that shift instead comes from fits of ours to how tightly its structure is held, made on about 4,000 calculated states. With each face left out in turn, they miss those states' thermal part by 5% on average (about threefold in a rate at 250 °C). They're less sure in the most crowded states, and at a top that is no saddle. On a conductor's layer the same fits are used, and are less sure, since they were made on insulators. They're corrected there by half of their mean miss on the clean face, for that precursor or else for others. Every site is taken to cover 0.2 nm², to match the calculated one, to ignore its neighbours and to trap each molecule that strikes it while it's empty. Desorption follows from that by detailed balance. “At once” marks a constant over kT/h, about 10¹³ s⁻¹, where this theory fails and no spread is given. A reaction's rate is how fast an unreacted site is converted for good, if that were its only reaction. A product can fall back until its by-product leaves, or until a further step uses it up, which is assumed to take a second. Only the time that a site spends unreacted is counted, so a rate can exceed that step's. A reaction with no barrier, whose product lies below the bound molecule, is taken straight from the gas, with no wait as that molecule, so its rate is an upper limit. A layer's group that leaves as a molecule counts as lost only once it's in the gas. An H atom that splits off an arriving molecule on a metal is assumed not to return. The rate includes the wait for a molecule, so it can't exceed the collisions, and methods that all reach that limit may still differ on the barrier. Tunnelling, other conformers and a weakly bound molecule's free gliding are left out, so the spread isn't the whole error. These are single steps on an ideal face, and not rates of growth.", "celsius": [150, 250, 350], "pressures_Pa": {"precursor": 10, "inhibitor": 100, "co-reactant": 100}}, "surfaces": {"TiN(100)": {"is": "bare TiN(100)", "work_function_eV": {"r²SCAN+rVV10": 2.78}}, "SiO₂": {"is": "amorphous SiO₂ with 4.1 OH per nm²", "note": "This is one patch of 1.5 nm² of one glass, whose sites differ from each other and from other patches'. It has strained small rings, and hollows about 5 Å deep.", "slab's_band_edges_from_the_vacuum_eV": {"r²SCAN+rVV10": {"highest_filled": -8.15, "lowest_empty": -1.93}, "HSE06-D3(BJ)": {"highest_filled": -9.09, "lowest_empty": -1.75}}}}, "precursor_on_the_clean_surfaces": {"TiN(100)": {"cell": "1.78 nm², 160 atoms before the gas, 3×3 k-points and 510 eV", "whole_molecule": {"held_by": "4 bonds between its N and the face's Ti and 1 bond between its Mo and the face's N", "shortest_distances_Å": {"its N to the face's Ti": 1.93, "its Mo to the face's N": 2.06}, "its_most_stretched_bond": "Mo–N, by 16%", "bader_charge_of_the_bound_molecule_e": -1.49, "binding_energy_eV": {"r²SCAN+rVV10": -4.38, "rev-vdW-DF2": -3.51, "optB88-vdW": -3.94, "spread": "0.87 eV (20%)"}, "vibrations": "calculated", "desorption": {"log10_prefactor_per_second_at_250_C": 24.7, "log10_rate_constant_per_second": {"r²SCAN+rVV10": [-26.5, -16.7, -10.1], "rev-vdW-DF2": [-16.2, -8.3, -3.0], "optB88-vdW": [-21.3, -12.5, -6.5], "spread": [10.3, 8.4, 7.1]}}}, "fastest_reaction_by_r²SCAN+rVV10_at_250_C": {"equation": "Mo(NtBu)₂(NMe₂)₂ → Mo(NtBu)₂(NMe₂)* + NMe₂*", "doubts": ["Some of these results are doubtful; see the notes after them."], "sort": "scission of its Mo–NMe₂ bond", "lengths_at_its_top_Å": {"Mo–N, parting": 3.7}, "bader_charge_of_the_gas's_atoms_at_its_end_e": -1.53, "reaction_energy_eV": {"r²SCAN+rVV10": -4.17, "rev-vdW-DF2": -3.3, "optB88-vdW": -3.75, "spread": "0.87 eV (21%)"}, "vibrations": "calculated", "log10_prefactor_per_second_at_250_C": 13.6, "notes_on_the_results": {"doubts": ["By r²SCAN+rVV10 at 250 °C its product mostly falls back, so its rate rests on the assumed further step, and would be higher if that is quicker."]}}, "other_reactions": [{"equation": "Mo(NtBu)₂(NMe₂)₂ → C₁₂H₂₉MoN₄* + H*, by C–H scission, with the H going to the face's N", "doubts": ["Some of these results are doubtful; see the notes after them."], "r²SCAN+rVV10": {"reaction_energy_eV": -2.49}, "notes_on_the_results": {"doubts": ["At 250 °C its product mostly falls back.", "Its product is only a shoulder just past the saddle, and no settled form of it was found."]}}]}, "SiO₂": {"cell": "1.45 nm², 101 atoms before the gas, 1×1 k-points and 540 eV", "whole_molecule": {"held_by": "2 hydrogen bonds between its N and the face's H", "shortest_distances_Å": {"its N to the face's H": 1.77}, "bader_charge_of_the_bound_molecule_e": 0.15, "binding_energy_eV": {"r²SCAN+rVV10": -1.36, "rev-vdW-DF2": -1.24, "optB88-vdW": -1.6, "HSE06-D3(BJ)": -1.43, "ωB97M-V": -1.3, "spread": "0.36 eV (26%)"}, "vibrations": "calculated", "desorption": {"log10_prefactor_per_second_at_250_C": 21.2, "log10_rate_constant_per_second": {"r²SCAN+rVV10": [6.0, 8.9, 10.9], "rev-vdW-DF2": [7.5, 10.1, 11.9], "optB88-vdW": [3.1, 6.6, 8.9], "HSE06-D3(BJ)": [5.2, 8.3, 10.3], "ωB97M-V": [6.7, 9.5, 11.4], "spread": [4.4, 3.5, 3.0]}}}, "fastest_reaction_by_r²SCAN+rVV10_at_250_C": {"equation": "O–H* + Mo(NtBu)₂(NMe₂)₂ → O–Mo(NtBu)₂(NMe₂)* + HNMe₂", "doubts": ["Some of these results are doubtful; see the notes after them."], "sort": "exchange of its NMe₂ with the face's O–H", "reaction_energy_with_the_by_product_in_the_gas_eV": {"r²SCAN+rVV10": -1.48, "rev-vdW-DF2": -1.34, "optB88-vdW": -1.65, "HSE06-D3(BJ)": -1.62, "ωB97M-V": -1.53, "spread": "0.31 eV (21%)"}, "desorption_barrier_of_the_by_product_eV": {"r²SCAN+rVV10": 0.76, "rev-vdW-DF2": 0.64, "optB88-vdW": 0.73, "HSE06-D3(BJ)": 0.6, "ωB97M-V": 0.75, "spread": "0.16 eV (21%)"}, "vibrations": "calculated", "notes_on_the_results": {"doubts": ["No barrier was found on the path to its product, so its rate is an upper limit."]}}, "other_reactions": [{"equation": "O–H* + Mo(NtBu)₂(NMe₂)₂ → O–Mo(NtBu)(NHtBu)(NMe₂)₂*", "doubts": ["Some of these results are doubtful; see the notes after them."], "r²SCAN+rVV10": {"reaction_energy_eV": -1.75}, "notes_on_the_results": {"doubts": ["At 250 °C its product mostly falls back.", "Another proposed path, which might be lower, came to nothing in DFT."]}}]}}, "inhibitor_on_the_clean_surfaces": {"TiN(100)": {"cell": "1.16 nm², 104 atoms before the gas, 3×3 k-points and 510 eV", "whole_molecule": {"held_by": "1 bond between its N and the face's Ti and 1 bond between its C and the face's Ti", "shortest_distances_Å": {"its N to the face's Ti": 2.06, "its C to the face's Ti": 2.26}, "its_most_stretched_bond": "C–C, by 6%", "bader_charge_of_the_bound_molecule_e": -1.06, "binding_energy_eV": {"r²SCAN+rVV10": -1.34, "rev-vdW-DF2": -0.94, "optB88-vdW": -1.07, "spread": "0.40 eV (30%)"}, "vibrations": "calculated", "desorption": {"log10_prefactor_per_second_at_250_C": 18.2, "log10_rate_constant_per_second": {"r²SCAN+rVV10": [2.6, 5.6, 7.6], "rev-vdW-DF2": [7.4, 9.5, 10.9], "optB88-vdW": [5.8, 8.2, 9.8], "spread": [4.8, 3.9, 3.3]}}}, "fastest_reaction_by_r²SCAN+rVV10_at_250_C": {"equation": "pyridine → C₅H₄N* + H*, by C–H scission, on the face's metal atoms", "doubts": ["Some of these results are doubtful; see the notes after them."], "sort": "scission of one of its C–H bonds on the face's metal atoms", "lengths_at_its_top_Å": {"C–H, parting": 1.75}, "bader_charge_of_the_gas's_atoms_at_its_end_e": -1.12, "reaction_energy_eV": {"r²SCAN+rVV10": -0.69, "rev-vdW-DF2": -0.35, "optB88-vdW": -0.56, "spread": "0.34 eV (49%)"}, "vibrations": "calculated", "log10_prefactor_per_second_at_250_C": 14.2, "notes_on_the_results": {"doubts": ["By r²SCAN+rVV10 at 250 °C its H could return within a second, so its rate holds only if that H is carried off."]}}, "other_reactions": [{"equation": "pyridine → C₅H₄N* + H*, by C–H scission, with the H going to the face's N", "r²SCAN+rVV10": {"reaction_energy_eV": -0.17}, "notes_on_the_results": {"doubts": ["At 250 °C its product mostly falls back."]}}]}, "SiO₂": {"cell": "1.45 nm², 101 atoms before the gas, 1×1 k-points and 540 eV", "whole_molecule": {"held_by": "1 hydrogen bond between its N and the face's H", "shortest_distances_Å": {"its N to the face's H": 1.55}, "bader_charge_of_the_bound_molecule_e": 0.1, "binding_energy_eV": {"r²SCAN+rVV10": -1.17, "rev-vdW-DF2": -1.15, "optB88-vdW": -1.32, "HSE06-D3(BJ)": -1.28, "ωB97M-V": -1.12, "spread": "0.20 eV (17%)"}, "vibrations": "calculated", "desorption": {"log10_prefactor_per_second_at_250_C": 16.7, "log10_rate_constant_per_second": {"r²SCAN+rVV10": [3.8, 6.3, 7.9], "rev-vdW-DF2": [4.1, 6.5, 8.1], "optB88-vdW": [2.1, 4.9, 6.8], "HSE06-D3(BJ)": [2.5, 5.3, 7.1], "ωB97M-V": [4.4, 6.7, 8.3], "spread": [2.3, 1.8, 1.5]}}}, "reactions": "None was found, of the sorts that are searched."}}, "inhibitor_layers": {"TiN(100)": {"form": "a layer of C₅H₄N from pyridine, held by C–Ti and N–Ti bonds (pyridine → C₅H₄N* + ½ H₂)", "doubts": ["Some of these results are doubtful; see the notes after them."], "molecules_in_the_cell": 8, "molecules_per_nm2": 4.5, "height_Å": 5.4, "bonds_to_the_face": {"C–Ti": {"for_each_molecule": 1.0, "mean_Å": 2.22}, "N–Ti": {"for_each_molecule": 1.0, "mean_Å": 2.19}}, "share_of_the_face_hidden_from_above": 0.89, "widest_opening_from_above_Å": 1.6, "widest_opening_with_one_missing_Å": 2.1, "energy_of_adding_the_first_eV": {"r²SCAN+rVV10": -0.8, "rev-vdW-DF2": -0.61, "optB88-vdW": -0.74, "spread": "0.19 eV (24%)"}, "loss_by_H₂": {"equation": "C₅H₄N* + H₂ → pyridine + H*", "reaction_energy_with_the_by_product_in_the_gas_eV": {"r²SCAN+rVV10": 0.79, "rev-vdW-DF2": 0.69, "optB88-vdW": 0.88, "spread": "0.19 eV (24%)"}, "vibrations": "calculated", "log10_rate_per_molecule_per_second": {"r²SCAN+rVV10": [-2.2, -1.1, -0.3], "rev-vdW-DF2": [-2.5, -1.3, -0.6], "optB88-vdW": [-3.0, -1.7, -0.9], "spread": [0.8, 0.6, 0.6]}}, "notes_on_the_results": {"doubts": ["The program warned of the cell with 1 molecule (density in vacuum).", "The program warned of the cell with 2 molecules (density in vacuum).", "The program warned of the cell with 3 molecules (density in vacuum).", "The program warned of the cell with 4 molecules (density in vacuum).", "The program warned of the cell with 5 molecules (density in vacuum).", "The program warned of the cell with 6 molecules (density in vacuum).", "The program warned of the cell with 7 molecules (density in vacuum).", "The program warned of the cell with 8 molecules (density in vacuum).", "The program warned of the cell with 9 molecules (density in vacuum).", "The program warned of the layer with a hole (density in vacuum)."]}}, "SiO₂": {"form": "a layer of whole pyridine molecules (pyridine → pyridine*)", "doubts": ["Some of these results are doubtful; see the notes after them."], "molecules_in_the_cell": 3, "molecules_per_nm2": 2.1, "height_Å": 2.8, "hydrogen_bonds": {"the face's O–H to its N": {"for_each_molecule": 1.0, "mean_Å": 1.63}}, "share_of_the_face_hidden_from_above": 0.55, "widest_opening_from_above_Å": 5.6, "widest_opening_with_one_missing_Å": 5.7, "face's_protons_left_in_the_cell": {"O–H": 6}, "energy_of_adding_the_first_eV": {"r²SCAN+rVV10": -1.17, "rev-vdW-DF2": -1.15, "optB88-vdW": -1.32, "HSE06-D3(BJ)": -1.28, "ωB97M-V": -1.12, "spread": "0.20 eV (17%)"}, "notes_on_the_results": {"doubts": ["By r²SCAN+rVV10 this form wouldn't be taken up in 100 s at 100 Pa and then stay for a second, between 100 and 300 °C, so the layer may not form.", "The layer that we call full hides 55% of the face, not counting the face's own groups, and has an opening 5.6 Å wide. One more molecule can be added, and only our criterion on its energy stops the layer there."]}}}, "precursor_on_a_full_layer": {"TiN(100)": {"cell": "1.78 nm², with 240 atoms in the slab and its layer, 2×2 k-points and a cutoff of 510 eV", "not_searched": ["The clean face's reaction Mo(NtBu)₂(NMe₂)₂ → C₁₂H₂₉MoN₄* + H*, by C–H scission, with the H going to the face's N wasn't searched here."], "whole_molecule": {"held_by": "no bond or hydrogen bond, going by distances", "shortest_distances_Å": {"its H to an inhibitor's H": 2.03}, "height_of_its_Mo_above_the_undisturbed_layer's_highest_heavy_atom_Å": 4.0, "bader_charge_of_the_bound_molecule_e": 0.01, "binding_energy_eV": {"r²SCAN+rVV10": -0.71, "rev-vdW-DF2": -0.6, "optB88-vdW": -0.96, "spread": "0.36 eV (51%)"}, "vibrations": "estimated", "desorption": {"log10_rate_constant_per_second": {"r²SCAN+rVV10": [12.6, "at once", "at once"], "rev-vdW-DF2": ["at once", "at once", "at once"], "optB88-vdW": [9.6, 11.5, 12.8]}}}}, "SiO₂": "It wasn't calculated, since this layer isn't shown to stay at any of these temperatures, by any of the methods."}, "precursor_on_a_layer_with_one_molecule_missing": {"TiN(100)": {"cell": "1.78 nm², with 230 atoms in the slab and its layer, 2×2 k-points and a cutoff of 510 eV", "not_searched": ["The clean face's reaction Mo(NtBu)₂(NMe₂)₂ → C₁₂H₂₉MoN₄* + H*, by C–H scission, with the H going to the face's N wasn't searched here."], "whole_molecule": {"held_by": "no bond or hydrogen bond, going by distances", "shortest_distances_Å": {"its H to an inhibitor's H": 2.21}, "height_of_its_Mo_above_the_undisturbed_layer's_highest_heavy_atom_Å": 3.4, "bader_charge_of_the_bound_molecule_e": 0.01, "binding_energy_eV": {"r²SCAN+rVV10": -0.73, "rev-vdW-DF2": -0.62, "optB88-vdW": -0.97, "spread": "0.35 eV (48%)"}, "vibrations": "estimated", "desorption": {"log10_rate_constant_per_second": {"r²SCAN+rVV10": [12.3, "at once", "at once"], "rev-vdW-DF2": ["at once", "at once", "at once"], "optB88-vdW": [9.5, 11.4, 12.8]}}}}, "SiO₂": "It wasn't calculated, since this layer isn't shown to stay at any of these temperatures, by any of the methods."}, "comparison": {"about": "These are calculated steps on ideal slabs, and no forecast of whether or where a film grows, even where the methods agree. A rule that we built on such steps called 22 of 50 published cases of selective deposition rightly (44%), where always saying “no selectivity” gets 25. What follows comes from the same states as the rates above. The precursor's uptake is how often an empty site gains it for at least a second. Where the bound molecule stays that long, every collision is assumed to count, less any that a calculated saddle before that state turns back. Otherwise it's the collisions times the chance of its likeliest reaction that leaves its central atom there. It has a range where a product can fall back or carry that atom off, or where the whole molecule, if it ignored its neighbours, would fill most sites but leaves within a second, as the further step that uses that state up takes a second or no time. Where r²SCAN+rVV10 has a by-product leave within that second, its calculated exit is the further step, and gives no range. By our own criterion the inhibitor stays where a lone molecule takes the layer's form within 100 s at 100 Pa, and then can't return to the gas within a second. A form that loses an H to a metal, or an acidic one to a bare metallic nitride's N or a metal's adsorbed O (whose hop to the metal is assumed), stays instead unless it's over 0.2 eV uphill in free energy, with that H adsorbed or gone as H₂ at 0.1 Pa, and always where we lack the H's energy. The layer is then taken to be complete, unless heat removes one of its molecules, or takes one over the top of a scission on a metal (other than a β hydrogen's), within a second, which may only thin it, and the precursor then has no rate. Nor has it where a form that wouldn't last crosses such a top, or loses one of two fragments other than H, sooner than it returns to the gas. Otherwise, where no form stays the surface is taken to be clean, though a few molecules may still break there, and where only another form does, whose layer wasn't calculated, the precursor has no rate. A layer is full by our own cut-off on what a further molecule gains, and a missing molecule's site is as it was before the inhibitor came. Further bonds, cross-links and reactions of a molecule's leftover ligands are left out, and only a few sorts of loss were searched. A form that has given off a by-product is assumed not to return, though on a hydroxylated oxide it might, by taking a neighbouring OH's proton.", "the_inhibitor's_fate": {"TiN(100)": {"note": "These leave out its decomposition, which has no calculated rate.", "r²SCAN+rVV10": ["stays unless it decomposes", "stays unless it decomposes", "stays unless it decomposes"], "rev-vdW-DF2": ["stays unless it decomposes", "stays unless it decomposes", "stays but may not fill its layer"], "optB88-vdW": ["stays unless it decomposes", "stays unless it decomposes", "stays unless it decomposes"]}, "SiO₂": {"r²SCAN+rVV10": ["doesn't stay", "doesn't stay", "doesn't stay"], "rev-vdW-DF2": ["doesn't stay", "doesn't stay", "doesn't stay"], "optB88-vdW": ["doesn't stay", "doesn't stay", "doesn't stay"], "HSE06-D3(BJ)": ["doesn't stay", "doesn't stay", "doesn't stay"], "ωB97M-V": ["doesn't stay", "doesn't stay", "doesn't stay"]}}, "log10_of_the_precursor's_uptake_on_TiN(100)_over_that_on_SiO₂": {"without the inhibitor": {"r²SCAN+rVV10": [0.0, 0.0, 0.0], "rev-vdW-DF2": [0.0, 0.0, 0.0], "optB88-vdW": [0.0, 0.0, 0.0], "spread": [0.0, 0.0, 0.0]}}, "at_250_C": {"the inhibitor": "By r²SCAN+rVV10, on TiN(100) the inhibitor stays unless it decomposes, and on SiO₂ it doesn't stay. On TiN(100) the layer's form lasts only if the H that it loses is carried off. On TiN(100) H₂ removes a better-held molecule of the layer in about 10^1 s (C₅H₄N* + H₂ → pyridine + H*, +0.8 eV). What that leaves can differ from the calculated gap. On TiN(100) no rate is given for the layer's loss by heat.", "without the inhibitor": "By r²SCAN+rVV10, on TiN(100) the precursor binds by 4.4 eV and stays, and is assumed to be taken up at every collision, which is an upper limit, as any barrier on its way in is left out. On SiO₂ the precursor is taken up by reacting (O–H* + Mo(NtBu)₂(NMe₂)₂ → O–Mo(NtBu)₂(NMe₂)* + HNMe₂), at about 10^4 s⁻¹. On SiO₂ DFT didn't search for a barrier on the way to that path's start, so the rate may be too high. Its calculated uptake is within tenfold on the two by all 3 methods. It's over 1 s⁻¹ on both by all 3 methods."}}, "run_times": {"about": "Measured hours of all the calculations that this pair draws on, most of which other records share. A card is a GPU.", "programs": ["dft", "dft", "PET-MAD-S 1.6.0", "simple-dftd3 1.7"], "r²SCAN+rVV10": {"core_hours": 1996.19}, "rev-vdW-DF2": {"core_hours": 156.74}, "optB88-vdW": {"core_hours": 169.78}, "HSE06-D3(BJ)": {"core_hours": 0.14, "card_hours": 0.08}, "ωB97M-V": {"core_hours": 0.36, "card_hours": 0.16}, "searches, and other runs": {"core_hours": 751.44, "card_hours": 0.21}}}